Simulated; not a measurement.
{"formula": "Cs3Li2F6", "space_group": "I4/mmm", "property": "magnetic ground state among collinear orders", "method": {"name": "r²SCAN", "program": "dft", "known_error": "On oxides and halides that come out as metals without a U in our tests, it told rightly whether a magnet has a net moment or is an antiferromagnet in 25 of 44, and gave moments to 32 of 38 that have no magnetic order. Its competing phases and elements may have used any of our builds. Put on one zero, their energies agreed within 0.13 meV per atom in nine of ten, but about one magnetic run in fifty ended in another state."}, "notes": ["The moments are spins alone, and a site's is that within a sphere whose radius is about 0.4 of its atom's shortest bond.", "A label such as F1 counts that element's sites, in the structure's order.", "r²SCAN can give a metal moments that are too large, or that the real one lacks, and can choose the wrong order."], "caution": "Some of these results are doubtful; see the notes after them.", "structure": {"cell": {"a": 4.128, "c": 24.094}, "sites": [["Cs", "2a", 0, 0, 0], ["Cs", "4e", 0, 0, 0.1841], ["Li", "4e", 0, 0, 0.3922], ["F", "4e", 0, 0, 0.3147], ["F", "8g", 0, 0.5, 0.0901]], "relaxed_in": "r²SCAN", "starting_structure": "a calculated one from the Alexandria database"}, "values": {"magnetic_order": "ferromagnetic", "kind_of_order_is_decided_in_this_method": false, "net_moment_μB_per_formula_unit": 1.0, "magnetisation_T": 0.057, "site_moments_μB": {"F1": 0.1, "F2": 0.19}, "spin_polarisation_at_fermi_level_percent": -100, "whole_band_gap_of_the_insulating_spin_eV": 6.67, "list_of_orders": [{"order": "parallel spins", "energy_meV_per_magnetic_atom": 0}, {"order": "spins opposed in none of the F2–F2 pairs at 2.92 Å, none at 4.35 Å and all at 7.69 Å", "energy_meV_per_magnetic_atom": 0.2}, {"order": "spins opposed in none of the F2–F2 pairs at 2.92 Å, all at 4.35 Å and none at 7.69 Å", "energy_meV_per_magnetic_atom": 0.5}, {"order": "spins opposed in none of the F2–F2 pairs at 2.92 Å, all at 4.35 Å and all at 7.69 Å", "energy_meV_per_magnetic_atom": 0.7}]}, "ground_state": {"method": "r²SCAN", "program": "dft", "energy_above_hull_meV_per_atom": 80}, "notes_on_the_results": {"notes": ["By their coarse meshes of k-points, the list's energies can be several meV off.", "The polarisation is averaged over about 0.1 eV, and is negative since it favours the minority spin.", "The magnetic order is undecided, since the lowest states are too close to rank with confidence. One of them has opposed spins and no net moment, and the values are for another.", "This is the lowest state found from 15 collinear starts. The list's distances and energies, per F, are from rougher runs with fewer k-points, on the structure to which parallel spins first relaxed. With the two compared states relaxed and with the full k-points, the best other state (spins opposed in none of the pairs at 2.92 Å, all at 4.35 Å and all at 7.69 Å) lies 0.3 meV per F higher. The list leaves out further states, from +5.7 up.", "Parallel spins gain 4.9 meV per F by a distortion that changes the crystal's symmetry, to which an opposed order led, and the comparison allows for that.", "A distortion to a lower symmetry strains the crystal by up to 2.9%, which is averaged out in the structure that is given.", "It is a half-metal, with its gap in the majority spin. The crystal's carriers and moments are those of holes in its anions' p bands. A functional without exact exchange spreads such holes too far, and so can a hybrid on the same symmetric structure. A real crystal would probably trap them, on single anions or in bonds between two, and not be a magnetic metal."]}}